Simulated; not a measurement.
{"formula": "Y8Pt3Te4S", "space_group": "R-3m", "property": "Bader charges", "method": {"name": "r²SCAN+rVV10, with Bader's analysis of the density", "program": "our DFT code", "known_error": "In our tests on over 100 crystals, our DFT code's and VASP's mean charges of an element differed by 0.01 e in the median, and by about 0.3 e at most, in perchlorates, where our DFT code's match a calculation with all the electrons."}, "notes": ["A Bader charge is not an oxidation state: in a salt it's usually smaller, and in an alloy it also counts how the atoms share the space.", "Our own script averages the atoms' charges, and gives any maximum of the density on a bond between two like atoms of a non-metal or metalloid to those atoms.", "Electrons between the atoms, as in an electride, count as an atom's unless the density has a maximum there.", "The values leave out spin–orbit coupling."], "values": {"mean_charges_e": {"Y": 1.76, "Pt": -2.3, "Te": -1.4, "S": -1.59}, "mean_basin_volumes_Å3": {"Y": 16.0, "Pt": 35.5, "Te": 40.1, "S": 29.4}}, "structure": {"cell": {"a": 8.286, "c": 21.415}, "sites": [["Y", "6c", 0, 0, 0.2362], ["Y", "18h", 0.1639, 0.8361, 0.0953], ["Pt", "9d", 0.5, 0, 0.5], ["Te", "3a", 0, 0, 0], ["Te", "9e", 0.5, 0, 0], ["S", "3b", 0, 0, 0.5]], "relaxed_in": "r²SCAN+rVV10", "starting_structure": "a calculated one from the Alexandria database"}, "ground_state": {"method": "r²SCAN+rVV10", "program": "our DFT code", "energy_above_hull_meV_per_atom": 59, "magnetic_order": "none"}, "run_times": {"this_property": ["Our DFT code, r²SCAN+rVV10 single point with Bader charges (16 atoms, 8×8×8 k-mesh): 34 s on 16 vCPUs (Intel Xeon)."]}}